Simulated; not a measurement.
{"formula": "ZnH2C4O4", "space_group": "C2/c", "property": "effective masses", "method": {"name": "r²SCAN without spin–orbit coupling or phonons, as the bare bands' conductivity masses, averaged over each edge's carriers at 300 K", "program": "The DFT code and BoltzTraP2 26.3.1"}, "notes": ["A carrier's mass is the harmonic mean over directions.", "The distance to the next band is the least at one k-point, among the states within 0.1 eV of the edge.", "Values are capped at 50 mₑ. A heavier mass is only rough, and the interpolation's noise can make it far too light.", "Coordinates of k are in the reciprocal axes of the conventional cell.", "The remaining notes are on the crystal's structure and ground state.", "The gap in r²SCAN is typically 20 to 30% too narrow, by our tests."], "caution": "Some of these results are doubtful; see the notes after them.", "values": {"electron_mass_mₑ": 4.8, "electron_masses_by_direction_mₑ": {"along b": 2.5, "along a": 4.7, "normal to the ab plane": "over 50"}, "electron_density_of_states_mass_mₑ": 7.8, "effective_density_of_conduction_states_at_300_K_per_cm3": 5.5e+20, "conduction_bottom_at": "zone-boundary point k = (0.5, 0.5, −0.5)", "distance_to_the_next_conduction_band_eV": 0.08, "hole_mass_mₑ": 10, "hole_masses_by_direction_mₑ": {"at 18° from the normal to the ab plane": 8.2, "at 18° from a": 9.3, "along b": 17}, "hole_density_of_states_mass_mₑ": 15, "effective_density_of_valence_states_at_300_K_per_cm3": 1.4e+21, "valence_top_at": "zone-boundary point k = (0.5, 0.5, 0)", "distance_to_the_next_valence_band_eV": 0.0}, "structure": {"cell": {"a": 8.241, "b": 5.296, "c": 11.351, "beta": 104.6}, "sites": [["Zn", "4e", 0, 0.1531, 0.25], ["H", "8f", 0.0827, 0.3042, 0.031], ["C", "8f", 0.2007, 0.2109, 0.0348], ["C", "8f", 0.2486, 0.0019, 0.6216], ["O", "8f", 0.1193, 0.3775, 0.3791], ["O", "8f", 0.1569, 0.0577, 0.6922]], "relaxed_in": "r²SCAN", "starting_structure": "a measured one from the Crystallography Open Database"}, "ground_state": {"method": "r²SCAN", "program": "dft", "energy_above_hull_meV_per_atom": 189, "magnetic_order": "none"}, "notes_on_the_results": {"notes": ["The conduction band comes within 0.02 eV of its bottom at the zone-boundary point k = (0.5, 0.5, 0) too.", "Electrons, whose edge lies at the zone-boundary point k = (0.5, 0.5, −0.5): 2.53 mₑ along b, 4.65 along a and 83 normal to the ab plane, with a harmonic mean of 4.82. Their band comes within 0.02 eV of that edge at the zone-boundary point k = (0.5, 0.5, 0), where the gap counts as direct. Their density-of-states mass, with all bands and valleys, is 7.80 mₑ. At the edge's own wavevector, the next band lies 0.30 eV higher. Among the states within 0.1 eV of the edge, that vertical distance falls to about 0.08 eV.", "HSE06 puts the valence top near k = (0, 0.4, 0), so the holes' masses may differ from these."], "on_the_method": {"known_error": "We have no test on bands as narrow as its electrons' and holes', whose masses depend strongly on the functional, and whose real carriers often hop as small polarons."}}, "run_times": {"this_property": ["r²SCAN single point with band energies, 5 runs (22 atoms, 36 k-points): from 8 s (bands at 70 k-points) to 28 s (bands at 282 k-points) on 16 vCPUs (AMD EPYC), summing to 74 s.", "BoltzTraP2, band interpolation and Boltzmann transport (22 atoms, 8 bands, 415 irreducible k-points): 7 s on 4 vCPUs (Intel Xeon).", "Together these used 20 vCPU-minutes."]}}